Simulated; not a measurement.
{"formula": "NiPt2O6", "space_group": "P-31m", "property": "shifts of the vibrations at Γ with pressure", "method": {"name": "harmonic modes at Γ, from force constants by displacements in r²SCAN+U, in cells with 2% less and more volume, with the shape and atoms relaxed, in the same magnetic order", "program": "The DFT code, with our own scripts for the modes and their slopes", "known_error": "In our only test on a metal, Sb, the slope was nearly twice the measured one, while in 14 insulators without moments, half of 62 measured slopes, all under 10 cm⁻¹ per GPa, were met within 0.4."}, "notes": ["A Grüneisen parameter is −d ln ν/d ln V, and a slope is that times the frequency over the bulk modulus, both at zero pressure and 0 K.", "In our tests on 20 non-magnetic metals in r²SCAN, 1.5 times the k-points along each axis changed the highest line's Grüneisen parameter by 3% or less in 18, and by 10 and 14% in the other two.", "In our tests, two codes' Grüneisen parameters differed by up to 0.15 for lines above 170 cm⁻¹, and mostly by up to 0.4 for those from 90 to 150, and none under 90 was compared.", "The k-points can move a metal's low modes far: in our tests a denser mesh raised one by half in one metal, and made a large imaginary one real in another.", "The values leave out spin–orbit coupling.", "The remaining notes are on the crystal's structure and ground state.", "r²SCAN+U can choose the wrong magnetic order, or give one to a crystal that really has none."], "caution": "Some of these results are doubtful; see the notes after them.", "values": {"highest_mode_slope_cm-1_per_GPa": 4.7, "highest_mode_gruneisen_parameter": 1.11, "least_gruneisen_parameter_of_modes_from_50_cm-1": 0.12, "modes": [{"frequency_cm-1": 173, "symmetry": "A2g", "allowed_in": "neither Raman nor infrared", "gruneisen_parameter": 0.12, "slope_cm-1_per_GPa": 0.1, "kinetic_energy_and_motion": "Pt 94%"}, {"frequency_cm-1": 175, "symmetry": "A2u", "allowed_in": "infrared", "gruneisen_parameter": 2.1, "slope_cm-1_per_GPa": 2.4, "kinetic_energy_and_motion": "Ni 82%"}, {"frequency_cm-1": 209, "symmetry": "Eu", "allowed_in": "infrared", "gruneisen_parameter": 2.37, "slope_cm-1_per_GPa": 3.2, "kinetic_energy_and_motion": "Ni 83%"}, {"frequency_cm-1": 238, "symmetry": "Eg", "allowed_in": "Raman", "gruneisen_parameter": 0.52, "slope_cm-1_per_GPa": 0.8, "kinetic_energy_and_motion": "Pt 90%"}, {"frequency_cm-1": 262, "symmetry": "A2u", "allowed_in": "infrared", "gruneisen_parameter": 1.13, "slope_cm-1_per_GPa": 1.9, "kinetic_energy_and_motion": "O 82%"}, {"frequency_cm-1": 313, "symmetry": "Eg", "allowed_in": "Raman", "gruneisen_parameter": 0.67, "slope_cm-1_per_GPa": 1.3, "kinetic_energy_and_motion": "O 96%"}, {"frequency_cm-1": 325, "symmetry": "Eu", "allowed_in": "infrared", "gruneisen_parameter": 0.33, "slope_cm-1_per_GPa": 0.7, "kinetic_energy_and_motion": "O 94%"}, {"frequency_cm-1": 403, "symmetry": "A1g", "allowed_in": "Raman", "gruneisen_parameter": 0.9, "slope_cm-1_per_GPa": 2.3, "kinetic_energy_and_motion": "O 100%"}, {"frequency_cm-1": 532, "symmetry": "A2g", "allowed_in": "neither Raman nor infrared", "gruneisen_parameter": 0.8, "slope_cm-1_per_GPa": 2.7, "kinetic_energy_and_motion": "O 94%; stretches Pt–O"}, {"frequency_cm-1": 551, "symmetry": "Eg", "allowed_in": "Raman", "gruneisen_parameter": 1.01, "slope_cm-1_per_GPa": 3.6, "kinetic_energy_and_motion": "O 96%; stretches Pt–O"}, {"frequency_cm-1": 553, "symmetry": "A2u", "allowed_in": "infrared", "gruneisen_parameter": 1.13, "slope_cm-1_per_GPa": 4.0, "kinetic_energy_and_motion": "O 86%; stretches Pt–O and Ni–O"}, {"frequency_cm-1": 580, "symmetry": "Eu", "allowed_in": "infrared", "gruneisen_parameter": 1.15, "slope_cm-1_per_GPa": 4.3, "kinetic_energy_and_motion": "O 87%; stretches Pt–O"}, {"frequency_cm-1": 591, "symmetry": "Eu", "allowed_in": "infrared", "gruneisen_parameter": 1.15, "slope_cm-1_per_GPa": 4.3, "kinetic_energy_and_motion": "O 99%; stretches Pt–O"}, {"frequency_cm-1": 593, "symmetry": "Eg", "allowed_in": "Raman", "gruneisen_parameter": 1.16, "slope_cm-1_per_GPa": 4.4, "kinetic_energy_and_motion": "O 99%; stretches Pt–O"}, {"frequency_cm-1": 612, "symmetry": "A1u", "allowed_in": "neither Raman nor infrared", "gruneisen_parameter": 0.93, "slope_cm-1_per_GPa": 3.6, "kinetic_energy_and_motion": "O 100%; stretches Pt–O"}, {"frequency_cm-1": 654, "symmetry": "A1g", "allowed_in": "Raman", "gruneisen_parameter": 1.11, "slope_cm-1_per_GPa": 4.7, "kinetic_energy_and_motion": "O 100%; stretches Pt–O and Ni–O"}], "bulk_modulus_GPa": 156, "percent_change_of_axes_for_1_percent_of_volume": {"a": 0.16, "c": 0.68}}, "structure": {"cell": {"a": 5.139, "c": 4.208}, "sites": [["Ni", "1a", 0, 0, 0], ["Pt", "2d", "1/3", "2/3", 0.5], ["O", "6k", 0.346, 0, 0.2518]], "relaxed_in": "r²SCAN+U (U = 2.4 eV on Ni)", "starting_structure": "a calculated one from the Alexandria database"}, "ground_state": {"method": "r²SCAN+U", "program": "dft", "energy_above_hull_meV_per_atom": 77, "magnetic_order": "ferromagnetic"}, "notes_on_the_results": {"notes": ["If it's really a metal, free electrons largely hide the infrared lines.", "A separate calculation of its harmonic spectrum, by frozen waves, found no imaginary mode at its own wavevectors.", "The remaining notes are on the crystal's structure and ground state.", "The Ni ions lie on a symmetry axis and, by a rough count from the net moment, may have their d level partly filled. Uniform strains that split it led to no clearly lower state, but no run started from a Jahn–Teller distortion that alternates from ion to ion. So r²SCAN+U could have missed a gap that needs such a distortion, or an order of the orbitals or charges.", "The crystal comes out as a metal with its U, which suits insulators: a U favours moments, and an order of charges or orbitals that would open a gap can be missed.", "Spin–orbit coupling takes the ground state's density of states at the Fermi level from 0.32 to 0.40 per eV per atom."]}, "run_times": {"this_property": ["r²SCAN+U relaxation in a fixed cell, 5 runs (9 atoms, 1,200 k-points, spin-polarised): from 19 s (2 steps) to 46 s (4 steps) on 16 vCPUs (AMD EPYC), summing to 2.1 min.", "r²SCAN+U finite-difference Γ-point phonons with their ground state, 3 runs (9 atoms, 1,200 k-points, spin-polarised): 9.2 to 11 min each on 16 vCPUs (Intel Xeon), summing to 31 min.", "Together these used 8.7 vCPU-hours."]}}